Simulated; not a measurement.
{"fragment": "SiH3CH3", "formula": "SiCH6", "face": "C54-TiSi₂(131)", "about": "Part of a network of reactions for the thermal atomic layer deposition of TiSi2 on itself. The slab was cut from the crystal at rev-vdW-DF2's lattice (a = 4.805, b = 8.267, c = 8.541 Å), and is 7.5 Å thick, with its lowest 50% of atoms held and Si and Ti outermost. In rev-vdW-DF2 its surface energy is 10% above that of the lowest face that was tried, (111), at chemical potentials midway between those of the film's equilibria with its two neighbouring solids. In rev-vdW-DF2's tests of this slab with Cl, CO and an adatom, a finer k-mesh than the energies' moved an energy of adsorption by up to 0.01 eV (0.8%), a wider cell (where the site was the same) by 0.008 eV (0.5%), and more held layers by 0.01 eV (0.7%), where the percentages are of those energies' mean size. By rev-vdW-DF2's static energies this ending would take up more Si even at the film's Si-poor limit, so a lone fragment here binds to a face that would probably be partly covered. The film is taken to be this form of the crystal, though it may grow in another, or be amorphous.", "method": "Plane-wave PAW DFT. rev-vdW-DF2 made the structures and vibrations, from starts that learned potentials proposed, and r²SCAN+rVV10, optB88-vdW and RPBE are single points on those structures. optB88-vdW is close kin to rev-vdW-DF2, so their agreement shows little, and RPBE has no dispersion, so it binds large fragments too weakly. A star marks what is adsorbed. Each fragment is alone in its cell on a clean face, where a film that grows is crowded and rough. Energies are electronic, with no zero-point energy unless they say so. The slab is Ti24Si48, with its lowest 36 atoms held, in a cell of 1.11 nm² by 25 Å, with a dipole correction. Its k-mesh is 2×2 shifted for structures and 3×3 shifted for energies, which are extrapolated from a Gaussian smearing of 0.2 eV. Each energy had a search for lower electronic states. rev-vdW-DF2's also tested for a magnet, and the other methods have spin only where it found one. Free molecules and solids were relaxed in rev-vdW-DF2 too, in cells and meshes of their own, and each method has one cutoff for them and the slab. Atoms count as bonded within 1.22 times the sum of their covalent radii plus 0.1 Å, and hollows of different stacking aren't told apart. Wavenumbers are with the slab held still, so by the reduced mass the stretch of a bond to one of its atoms is too low, by up to about half where that atom is much the lighter.", "search": "The learned potential PET-MAD relaxed 40 starts, which were made by bringing the free molecule down onto the face, and as that could put its centre on the slab, 24 more that were docked. It then tried 16 changes to the lowest. Another learned potential relaxed 96 more starts. DFT relaxed 5 of the proposed structures.", "known_errors": ["Against 9 binding energies of H, O and small molecules on Ru, Rh and Ir, derived from measurements, the mean absolute error was 0.33 eV (29% of the mean size) in rev-vdW-DF2, 0.49 (43%) in r²SCAN+rVV10, 0.33 (29%) in optB88-vdW and 0.29 (25%) in RPBE. In rev-vdW-DF2, all of them were too strong. RPBE's error is mostly that of NH₃ and two alkanes, which it binds too weakly or not at all. In rev-vdW-DF2, 7 differences between them of over 0.2 eV (0.61 on average) were 25% off, and 100% had the right sign. So rev-vdW-DF2 missed our pass mark (0.2 eV and 25%, with differences under 50% off and 85% right in sign). Trends between faces are barely tested. No measured case had a halogen, a precursor or a large ligand, or was on Mo or a compound.", "A random 75 early fragments were searched again, about three times as hard and from another seed. In rev-vdW-DF2 that found a state over 0.1 eV lower (3% of a mean formation energy) in 6 of them, by at most 0.8 eV. The larger ones among them had had about 50 to 65 starts on PET-MAD, where later ones have 112."], "adsorption_energy_eV": {"reaction": "SiH3CH3(g) → SiH3CH3*", "rev-vdW-DF2": -1.18, "r²SCAN+rVV10": -1.24, "optB88-vdW": -1.09, "RPBE": -0.38, "range": "0.86 eV, 88% of their mean size (0.15 eV without RPBE)", "signs": "agree"}, "formation_energy_eV": {"reaction": "CH4(g) + SiH4(g) → SiH3CH3* + H2(g)", "rev-vdW-DF2": -0.93, "r²SCAN+rVV10": -0.98, "optB88-vdW": -0.85, "RPBE": -0.06, "range": "0.92 eV, 130% of their mean size (0.13 eV without RPBE)", "signs": "agree"}, "desorption": {"about": "Whole, by detailed balance with an ideal gas, assuming that every collision sticks with no barrier, on 15 sites a nm². It may react sooner. The adsorbate's atoms vibrate harmonically on a rigid slab, with imaginary modes and those under 50 cm⁻¹ raised to that, which understates the entropy of what is loosely bound.", "°C": [200, 300, 400], "rev-vdW-DF2_zero_point_change_on_adsorbing_eV": -0.0, "free_energy_of_adsorption_at_10_Pa_eV": {"rev-vdW-DF2": [0.01, 0.26, 0.5], "r²SCAN+rVV10": [-0.05, 0.19, 0.44], "optB88-vdW": [0.1, 0.34, 0.58], "RPBE": [0.81, 1.05, 1.29]}, "log10_rate_constant_per_s": {"rev-vdW-DF2": [4.2, 6.3, 7.7], "r²SCAN+rVV10": [3.5, 5.7, 7.3], "optB88-vdW": [5.1, 7.0, 8.4], "RPBE": [12.7, 13.3, 13.7], "range": [9.2, 7.6, 6.4], "range_without_RPBE": [1.6, 1.3, 1.1]}}, "in_rev-vdW-DF2": {"bonded": "Si to 2 Ti; H to 1 Ti (×2)", "bonds_to_the_slab_Å": {"Si5–Ti(s)": [2.69, 2.73], "H6–Ti(s)": [1.84], "H8–Ti(s)": [1.89]}, "own_bonds_Å": {"C1–H2": 1.1, "C1–H3": 1.1, "C1–H4": 1.1, "C1–Si5": 1.89, "Si5–H6": 1.67, "Si5–H7": 1.51, "Si5–H8": 1.63}, "bader_charge_e": -0.51, "bader_charges_e": {"C1": -0.7, "H2": 0.01, "H3": 0.01, "H4": 0.01, "Si5": 2.05, "H6": -0.59, "H7": -0.66, "H8": -0.65}, "work_function_eV": {"clean": 4.38, "with_it": 4.37}, "d_band_centre_of_the_bonded_atoms_when_clean_eV": 1.09, "largest_move_of_a_slab_atom_Å": 0.22, "wavenumbers_cm-1": "60 90 125 167 176 217 395 509 661 694 761 807 861 1124 1232 1263 1397 1403 1442 1511 2058 2939 3016 3021", "poses_and_their_eV_above_it_on_the_structures_mesh": [["Si to 2 Ti; H to 1 Ti (×2)", 0.0], ["Si to 2 Ti; H to 1 Ti (×2)", 0.02], ["Si to 1 Si and 2 Ti; H to 1 Ti (×2)", 0.1]], "structure_Å": "C1 0.00 0.00 3.29; H2 0.19 -1.03 3.63; H3 0.96 0.43 2.96; H4 -0.38 0.58 4.14; Si5 -1.27 -0.02 1.89; H6 -0.94 -1.52 1.24; H7 -2.59 -0.42 2.51; H8 -1.53 1.58 1.81; Ti(s) -0.76 -1.07 -0.54; Ti(s) -1.63 1.85 -0.05"}, "run_times": ["a search for a fragment's poses with the learned potential PET-MAD (80 atoms): 286 s on 16 vCPUs (Intel Xeon).", "relaxations with a learned potential, and not DFT (80 atoms): 15 s on one shared H100.", "rev-vdW-DF2 relaxation of a slab, 6 runs (72 to 80 atoms): 31 to 354 s each on 16 vCPUs (AMD EPYC, Intel Xeon).", "rev-vdW-DF2 single point on a slab, with a search for lower electronic states, 4 runs (72 to 80 atoms): 14 to 472 s each on 16 vCPUs (AMD EPYC, Intel Xeon).", "r²SCAN+rVV10 single point on a slab, with a search for lower electronic states, 2 runs (72 to 80 atoms): 104 to 115 s each on 16 vCPUs (AMD EPYC).", "optB88-vdW single point on a slab, with a search for lower electronic states, 2 runs (72 to 80 atoms): 31 to 44 s each on 16 vCPUs (AMD EPYC).", "RPBE single point on a slab, with a search for lower electronic states, 2 runs (72 to 80 atoms): 40 to 108 s each on 16 vCPUs (Intel Xeon).", "rev-vdW-DF2 force constants of an adsorbate by finite differences in the DFT code, 2 runs (80 atoms): 196 to 310 s each on 16 vCPUs (AMD EPYC)."]}